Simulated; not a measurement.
{"formula": "Na2Mn2TaSe6", "space_group": "C2/m", "property": "band gap", "method": {"name": "HSE06, without phonons or spin–orbit coupling", "program": "dft", "known_error": "In our tests HSE06 left no gap in two magnets that are measured to have one of about 1 eV or more."}, "notes": ["The calculation keeps the crystal's symmetry, so it could miss a gap that needs orbitals or charges to order, or atoms to pair.", "The remaining notes are on the crystal's structure and ground state.", "r²SCAN can give a metal moments that are too large, or that the real one lacks, and can choose the wrong order."], "caution": "The crystal's structure or ground state is in some doubt; see the notes after the results.", "values": {"band_gap_eV": 0.0}, "structure": {"cell": {"a": 6.688, "b": 11.063, "c": 7.392, "beta": 108.69}, "sites": [["Na", "4g", 0, 0.1683, 0], ["Mn", "4h", 0, 0.3322, 0.5], ["Ta", "2c", 0, 0, 0.5], ["Se", "4i", 0.2589, 0, 0.2962], ["Se", "8j", 0.2286, 0.1631, 0.7141]], "relaxed_in": "r²SCAN", "starting_structure": "a calculated one from the Alexandria database"}, "ground_state": {"method": "r²SCAN", "program": "dft", "energy_above_hull_meV_per_atom": 24, "band_gap_eV": 0.0, "band_gap_with_spin_orbit_eV": 0.0, "magnetic_order": "antiferromagnetic"}, "notes_on_the_results": {"notes": ["The bands touch, cross or nearly do, so any gap is under 0.05 eV.", "The band edges aren't followed once the gap has closed, so how far the bands overlap or have crossed is unknown.", "The remaining notes are on the crystal's structure and ground state.", "In its magnetic order, a distortion strains the crystal by up to 0.3% and shifts atoms by up to 0.01 Å, which is averaged out in the structure that is given.", "The ground state's bands, in r²SCAN, touch or overlap only slightly, and that functional can close a real gap."]}, "run_times": {"this_property": ["HSE06 single point with band energies, 2 runs (22 atoms, 32 k-points, bands at 7 k-points, spin-polarised): 2.4 to 2.6 min each on 32 vCPUs (Intel Xeon).", "PBEsol+U single point, 2 runs (22 atoms, 8 k-points, spin-polarised): 31 to 36 s each on 4 vCPUs (Intel Xeon).", "PBEsol+U search for the lowest filling of the orbitals (22 atoms, 8 k-points, spin-polarised, light settings): 2.4 min on 4 vCPUs (Intel Xeon).", "Together these used 2.9 vCPU-hours."]}}